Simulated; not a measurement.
{"formula": "Pd4Pt2Zn", "space_group": "C2/m", "property": "optical response and colour of a metal", "method": {"name": "r²SCAN", "program": "dft", "known_error": "In our tests on 21 metals, its reflectance near 633 nm missed the measured one by 4 percentage points in the median, but by 19 to 28 in copper, TiN and AuAl₂, and in an earlier test by 38 in VN."}, "notes": ["The spectrum is that of independent particles, without local fields or spin–orbit coupling. The free electrons' damping isn't calculated, but taken as 0.1 eV. The transitions between bands are smeared by 0.1 eV, and their lifetimes, which would smooth peaks and dips, are left out.", "A reflectance is a flat surface's at normal incidence, and the colour is that of its mirror reflection in daylight. They and ε are means over polarisations. The film is free-standing and has that mean ε, and the sunlight is AM1.5G. The sphere is far smaller than the wavelength, and a value for a range is a mean over photon energy.", "The lowest plasmon is taken as the first energy at which ε₁ rises through zero with an ε₂ under 2, or under 5 if that zero is sharp."], "values": {"unscreened_plasma_energy_of_free_electrons_eV": 3.88, "least_unscreened_plasma_energy_over_polarisations_eV": 3.56, "polarisation_of_plasmon_and_onset": "in the direction in which the crystal conducts best", "lowest_plasmon_eV": null, "interband_onset_eV": null, "reflectance_percent": {"450 nm": 65, "550 nm": 70, "633 nm": 73, "650 nm": 74}, "permittivity_at_633_nm": {"ε1": -18, "ε2": 21}, "interband_ε2": {"0.5 eV": 178, "0.75 eV": 100, "1 eV": 69, "1.25 eV": 46, "1.5 eV": 35, "2 eV": 20, "3 eV": 11, "5 eV": 4.7}, "plasmonic_quality_−ε1/ε2_at_633_nm": 0.85, "colour_CIELAB": {"L*": 87, "a*": 1, "b*": 4, "C*": 4}, "sunlight_absorbed_by_an_opaque_piece_percent": 26, "daylight_through_a_10_nm_film_percent": 21, "width_of_hyperbolic_range_eV": 0.0, "absorption_of_a_small_sphere_in_water_um2_per_um3": {"400 to 700 nm": 14, "700 to 1350 nm": 2.7}, "mean_interband_ε2_from_800_to_2500_nm": 77}, "structure": {"cell": {"a": 8.675, "b": 3.876, "c": 6.219, "beta": 98.81}, "sites": [["Pd", "4i", 0.2863, 0, 0.8615], ["Pd", "4i", 0.4312, 0, 0.2829], ["Pt", "4i", 0.1433, 0, 0.4252], ["Zn", "2a", 0, 0, 0]], "relaxed_in": "r²SCAN", "starting_structure": "a guess, made by putting other elements into another crystal's structure, and relaxing or resizing it with learned potentials"}, "ground_state": {"method": "r²SCAN", "program": "dft", "energy_above_hull_meV_per_atom": 9, "magnetic_order": "none"}, "notes_on_the_results": {"notes": ["The free electrons' plasma energy is 3.88 eV (4.1 along b, 3.9 perpendicular to the ab plane and 3.6 along a). The plasmon is given for light polarised in the direction in which the crystal conducts best. That polarisation's ε₁ first rises through zero at 7.58 eV, but with an ε₂ of 3.0 that is too damped to count as a plasmon. With such a loss a zero counts only if its width is under a fifth of its energy, and this one's width is 6.20 eV. That polarisation has no plasmon up to 24 eV.", "For light polarised in the direction in which the crystal conducts best, the ε₂ of the transitions between bands is already over 1 at 0.3 eV, the lowest energy that is looked at, so no onset is given.", "At 633 nm, depending on the polarisation, the reflectance runs from 70 to 77%, a contrast of 7 points.", "The absorption of a small sphere of it in water has no strong, clear peak between 0.5 and 5 eV, but rises to 103 μm² per μm³ by 5 eV. The sphere's plasmon needs ε₁ near −3.5 and a small ε₂.", "From 7.27 eV to 7.76 eV, ε₁ is negative for one polarisation and positive for another, and that is the widest of several such stretches. But to count as hyperbolic it has to be larger in size than ε₂ in both, and no such range is 0.05 eV wide. Within that stretch it comes nearest at 7.53 eV, where ε is −0.16 + 3.2i along c and 0.15 + 3.2i perpendicular to the bc plane."]}, "run_times": {"this_property": ["r²SCAN single point with independent-particle optics (7 atoms, 576 k-points, 124 bands, k·p interpolation between the k-points): 3.0 min on 4 vCPUs (AMD EPYC)."]}}